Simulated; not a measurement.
{"formula": "Cs8Ga5H15", "space_group": "Fd-3", "property": "surface energy and band edges", "of": {"face": "(1 1 0)", "termination": "half a plane of CsH5, with 2 Cs at 0.91 Å beneath it as cut"}, "method": {"name": "r²SCAN on a slab", "program": "dft"}, "notes": ["The cut leaves half of one plane on each side, and a face that ends in a whole plane can have very different values.", "The cut breaks 27.5 Cs–H (3.13 to 3.78 Å) bonds per nm², for the two new faces together.", "The slab is bare and stoichiometric. A learned potential (PET-OMat) chose its cut and starting positions, from which r²SCAN relaxed it, with its middle held.", "The remaining notes are on the crystal's structure and ground state.", "The gap in r²SCAN is typically 20 to 30% too narrow, by our tests."], "caution": "Some of these results are doubtful; see the notes after them.", "values": {"surface_energy_J_per_m2": null, "ionisation_energy_eV": null, "electron_affinity_eV": null}, "structure": {"origin_choice": 2, "cell": {"a": 17.268}, "sites": [["Cs", "16c", 0, 0, 0], ["Cs", "48f", 0.4496, 0.125, 0.125], ["Ga", "8a", 0.125, 0.125, 0.125], ["Ga", "32e", 0.2082, 0.2082, 0.2082], ["H", "8b", 0.625, 0.625, 0.625], ["H", "16d", 0.5, 0.5, 0.5], ["H", "96g", 0.0451, 0.0572, 0.3015]], "relaxed_in": "r²SCAN", "starting_structure": "a measured one, of the deuterated compound, from the Crystallography Open Database", "slab": {"atoms": 168, "thickness_A": 18.3, "surface_cell": {"a": 12.21, "b": 17.27, "gamma": 90.0}}}, "ground_state": {"method": "r²SCAN", "program": "dft", "energy_above_hull_meV_per_atom": 0, "magnetic_order": "none"}, "notes_on_the_results": {"notes": ["More than 3.5 Å below the face, neighbouring atoms move 1.8 Å against each other as the slab relaxes, so it may no longer be a piece of this crystal. So its figures are unreliable, and none is given as a value."], "on_the_method": {"known_error": "None applies, since it gives no value."}}, "run_times": {"this_property": ["The learned potential PET-OMat, first guess at the structure, which DFT may not use (56 atoms): 12 s on 4 vCPUs (AMD EPYC).", "The learned potential PET-OMat, screening and relaxations of candidate slabs, 4 runs: from 3.5 min (at most 128 atoms, 1 face) to 8.3 min (at most 200 atoms, 3 faces) on 16 vCPUs (Intel Xeon), summing to 26 min.", "r²SCAN single point, 14 runs: from 15 s (56 atoms, 16 k-points) to 8.8 min (168 atoms, 25 k-points, cell with vacuum) on 16 vCPUs (AMD EPYC), summing to 28 min.", "r²SCAN single point, 2 runs (56 atoms, 12 k-points): 34 to 47 s each on 4 vCPUs (AMD EPYC).", "r²SCAN relaxation in a fixed cell, 5 runs (cell with vacuum): from 63 s (112 atoms, 4 k-points, 7 steps) to 5.6 min (168 atoms, 4 k-points, 14 steps) on 16 vCPUs, summing to 13 min.", "r²SCAN single point with band energies, 2 runs (168 atoms, 4 k-points, cell with vacuum): 5.1 min (bands at 12 k-points) and 5.8 min (bands at 14 k-points) on 16 vCPUs (AMD EPYC).", "r²SCAN single point with band energies (56 atoms, 2×2×2 k-mesh, bands at 1 k-point): 20 s on 4 vCPUs (AMD EPYC).", "HSE06 single point with band energies (56 atoms, 2×2×2 k-mesh, bands at 2 k-points): 34 s on 32 vCPUs (AMD EPYC).", "Together these used 21 vCPU-hours.", "These runs were for 5 cuts of its faces together."]}}